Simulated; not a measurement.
{"formula": "K3Tb2ScS6", "space_group": "C2/m", "property": "refractive index and optical absorption", "method": {"name": "r²SCAN+rVV10 by independent particles, moved to HSE06's gap, without excitons, local fields, phonons or spin–orbit coupling", "program": "our DFT code", "known_error": "We have no test with 4f electrons held in the core, and in our tests on 54 other crystals with direct gaps over 1.2 eV, it missed the refractive index measured below the gap by 3% on average."}, "notes": ["The 4f electrons of Tb are held in the core, so every transition from or to them is missing, and the real crystal can absorb light below these onsets.", "The onsets share the error of HSE06's gap. In our tests on six semiconductors with 4f electrons in the core, HSE06's gap was narrower than the measured one, mostly an edge of absorption, by 0.35 eV on average and by up to 0.6.", "Coordinates of k are in the reciprocal axes of the conventional cell.", "The remaining notes are on the crystal's structure and ground state.", "Tb is calculated as trivalent, with its 4f electrons held in the core, so their moment and levels are left out. Its PAW file is pslibrary's, regenerated with an added f projector that was set by agreement with VASP.", "The gap in r²SCAN+rVV10 is usually too narrow, but the 4f levels that are left out, above all Pr's and Tb's, can really lie inside a wide gap, and make the real one narrower still."], "structure": {"cell": {"a": 6.865, "b": 11.891, "c": 7.61, "beta": 107.53}, "sites": [["K", "2a", 0, 0, 0], ["K", "4g", 0, 0.3311, 0], ["Tb", "4h", 0, 0.1664, 0.5], ["Sc", "2d", 0, 0.5, 0.5], ["S", "4i", 0.2471, 0, 0.7016], ["S", "8j", 0.2272, 0.3398, 0.7011]], "relaxed_in": "r²SCAN+rVV10", "starting_structure": "a calculated one from the Alexandria database"}, "values": {"refractive_index_at_long_wavelengths": 2.2, "electronic_permittivity": 4.82, "refractive_index_at_589_nm": 2.31, "refractive_index_at_589_nm_by_polarisation": {"perpendicular to the ab plane": 2.21, "along b": 2.36, "along a": 2.36}, "birefringence_at_long_wavelengths": 0.118, "birefringence_at_589_nm": 0.152, "abbe_number": 14, "onset_of_direct_absorption_at_1_per_μm_eV": 3.8, "onset_above_band_gap_eV": 0.76, "onset_of_direct_absorption_at_10_per_μm_eV": 3.89, "direct_absorption_at_589_nm_per_μm": 0, "efficiency_of_an_ideal_solar_cell_0.5_μm_thick_by_direct_absorption_percent": 0.3}, "ground_state": {"method": "r²SCAN+rVV10", "program": "our DFT code", "energy_above_hull_meV_per_atom": 9, "magnetic_order_without_4f_moments": "none"}, "notes_on_the_results": {"notes": ["Every transition is moved up by 0.68 eV, which makes the least direct gap 3.51 eV, as in HSE06. The band gap in HSE06 is 3.05 eV, and without phonons nothing is absorbed between the two.", "The transition across r²SCAN+rVV10's least direct gap, at a point near k = (0, 0.89, 0), is forbidden or nearly so: its Kane energy 2|p|²/m is under 0.01 eV. The first transition at that point whose mean Kane energy is 1 eV or more lies 0.42 eV higher.", "The polarisations' onsets lie close together: their spread, from where one reaches 1 per μm to where all do, is 0.02 eV.", "Up to 11 eV, the mean ε₂, smoothed by 0.1 eV, has peaks of 8.0 at 4.2 eV, 5.0 at 5.6 eV, 5.0 at 6.3 eV and 6.3 at 7.6 eV.", "Sunlight (AM1.5G) offers 1.6 mA/cm² above the band gap of 3.05 eV, of which a film 500 nm thick on a mirror, with no reflection at its front, absorbs 0.1 by direct transitions. With only the radiative loss of a perfect absorber with that gap, a film's efficiency would be 0.3%. With so indirect a gap a real film also absorbs with a phonon's help, as silicon does, and could be far more efficient."]}, "run_times": {"this_property": ["Our DFT code, HSE06 single point with band energies (12 atoms, 36 k-points, bands at 4 k-points): 2.5 min on 16 vCPUs (Intel Xeon).", "Our DFT code, r²SCAN+rVV10 single point with independent-particle optics (12 atoms, 4×4×4 k-mesh, 118 bands, k·p interpolation between the k-points): 2.0 min on 4 vCPUs (Intel Xeon).", "Our DFT code, r²SCAN+rVV10 single point with independent-particle optics (12 atoms, 4×4×4 k-mesh, 1 k-point for the optics, 40 empty bands): 57 s on 4 vCPUs (Intel Xeon).", "Together these used 52 vCPU-minutes."]}}